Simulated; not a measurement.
{"formula": "Ho2S3", "space_group": "P2_1/m", "property": "large polarons", "method": {"name": "r²SCAN, by Fröhlich's model and Feynman's solution of it, from the band masses, the Born charges and the vibrations at Γ", "program": "our DFT code", "known_error": "In our tests on six simple semiconductors and halides, the electrons' coupling lay within 20% of the value that follows from measurements in five (listed by Devreese, arXiv:cond-mat/0004497) and was half of it in CuCl (whose measured phonon we took from memory), and holes, edges of d or f bands and compounds of Pb, Bi or Po weren't tested; none of those tests used our PAW files with 4f in the core."}, "notes": ["With 4f held in the core, the band edges are those of the other electrons, and the real crystal may have a 4f level between them.", "Masses are in electron masses, at the polar phonons' energy from each band edge, and α is the Fröhlich coupling. The model leaves out short-range forces, which can trap a carrier whatever its α.", "The remaining notes are on the crystal's structure and ground state.", "Ho is calculated as trivalent, with its 4f electrons held in the core, so their moment and levels are left out. Its PAW file is pslibrary's, regenerated with an added f projector that was set by agreement with VASP.", "The gap in r²SCAN is typically 20 to 30% too narrow, by our tests."], "caution": "The crystal's structure or ground state is in some doubt; see the notes after the results.", "structure": {"cell": {"a": 10.125, "b": 3.997, "c": 17.544, "beta": 98.63}, "sites": [["Ho", "2e", 0.0133, 0.25, 0.1009], ["Ho", "2e", 0.3112, 0.25, 0.4798], ["Ho", "2e", 0.3124, 0.25, 0.7794], ["Ho", "2e", 0.3757, 0.25, 0.0699], ["Ho", "2e", 0.67, 0.25, 0.7184], ["Ho", "2e", 0.9513, 0.25, 0.3852], ["S", "2e", 0.1325, 0.25, 0.9687], ["S", "2e", 0.1814, 0.25, 0.3185], ["S", "2e", 0.231, 0.25, 0.6272], ["S", "2e", 0.4479, 0.25, 0.9247], ["S", "2e", 0.4929, 0.25, 0.2321], ["S", "2e", 0.5488, 0.25, 0.5758], ["S", "2e", 0.7896, 0.25, 0.8686], ["S", "2e", 0.8623, 0.25, 0.2177], ["S", "2e", 0.8845, 0.25, 0.5326]], "relaxed_in": "r²SCAN", "starting_structure": "a calculated one from the Materials Project"}, "values": {"electron_frohlich_coupling": 1.58, "electron_polaron_binding_meV": 58, "electron_polaron_mass_m_e": 0.85, "hole_frohlich_coupling": 1.92, "hole_polaron_binding_meV": 71, "hole_polaron_mass_m_e": 1.5, "mean_longitudinal_polar_phonon_meV": 36}, "ground_state": {"method": "r²SCAN", "program": "our DFT code", "energy_above_hull_meV_per_atom": 8, "magnetic_order_without_4f_moments": "none"}, "notes_on_the_results": {"notes": ["ε∞ is 6.06 and ε₀ is 15.4, and 1/ε∞ − 1/ε₀, as a mean over directions, is 0.100. The longitudinal polar modes that screen most lie between 29 and 43 meV.", "Electrons, at Γ: the conductivity mass is 0.61, and α uses ⟨√m⟩² = 0.64. Summed over the polar modes, α is 1.58, and with a mean phonon of 36 meV the length √(ħ/2mω) is 12.9 Å. The polaron is bound by 57.7 meV, and its mass is 0.85. With the band's anisotropy, the coupling adds to the polaron's mass, to first order, as α = 1.80 would in a round band. By direction and band, the masses run from about 0.32 to 1.5 or more, so one mass stands for them only roughly.", "Holes, at Γ: the conductivity mass is 0.96, and α uses ⟨√m⟩² = 0.95. Summed over the polar modes, α is 1.92, and with a mean phonon of 36 meV the length √(ħ/2mω) is 10.6 Å. The polaron is bound by 70.7 meV, and its mass is 1.5. With the band's anisotropy, the coupling adds to the polaron's mass, to first order, as α = 2.17 would in a round band. By direction and band, the masses run from about 0.48 to 2.1 or more, so one mass stands for them only roughly.", "Each band within 0.12 eV of an edge is calculated out to 0.4 Å⁻¹ from it, and interpolated smoothly between the calculated directions. The conductivity mass is from the carriers' mean squared speed in those bands, by Boltzmann's weights. Their kT is set to two fifths of the phonons' energy, so that a parabolic band's current would be carried at that energy.", "For the coupling and the range of masses, a band is taken as a parabola in each direction, which understates α and the polaron's mass where it flattens further out. Where it doesn't reach the phonons' energy, the parabola is fitted where it comes nearest to that, and is rough. In the coupling, a split-off band counts by its Boltzmann factor at 300 K, or is left out if it's over 0.04 eV away and flat in some direction. A polaron's mass is the conductivity mass times the factor that Feynman's whole solution gives for the ellipsoid that best fits its band.", "The remaining notes are on the crystal's structure and ground state.", "The crystal lies 8 meV per atom above another structure of this formula, one built by analogy with a form of Tm₂S₃, in space group Ia-3."]}, "run_times": {"this_property": ["Our DFT code, r²SCAN DFPT Γ-point phonons, permittivity and Born charges with their ground state (30 atoms, 24 k-points, 288-point k-mesh for the field's response in a reduced basis): 6.0 min on one H100 GPU.", "Our DFT code, r²SCAN single point with band energies (30 atoms, 16 k-points, bands at 105 k-points): 67 s on 16 vCPUs (Intel Xeon).", "Together these used 18 vCPU-minutes and 6.0 min of an H100."]}}